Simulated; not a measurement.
{"formula": "Cs2NaTl3Br6", "space_group": "C2/m", "property": "electric field gradients and quadrupole couplings", "method": {"name": "r²SCAN+rVV10", "program": "dft", "known_error": "In our tests on 74 crystals, 83 quadrupole couplings of various elements lay typically 10% from the measured ones, and within 25% four times in five, though small ones can be far off."}, "notes": ["The gradients are for atoms at rest. Vzz is the tensor's principal value of largest size. A coupling is the size of eQVzz/h, for the isotope's tabulated quadrupole moment Q (Stone, IAEA, INDC(NDS)-0833, 2021). A site's number counts its element's sites in the structure's order.", "Spin–orbit coupling is left out, which can move the gradients at and beside Tl. In our tests it moved some heavy elements' by next to nothing, and Bi's in Bi₂Se₃ by over half.", "We haven't compared a gradient at Tl1 and Tl2 with measurement, so the known error doesn't cover it.", "The remaining notes are on the crystal's structure and ground state.", "Without spin–orbit coupling, the gap in r²SCAN+rVV10 of a halide of Tl or Pb is typically about 10% too narrow.", "With spin–orbit coupling a gap in r²SCAN+rVV10 is usually too narrow, so it needn't be nearer the real one than the gap without."], "caution": "Some of these results are doubtful; see the notes after them.", "structure": {"cell": {"a": 8.377, "b": 14.261, "c": 8.027, "beta": 109.83}, "sites": [["Cs", "4g", 0, 0.3365, 0], ["Na", "2a", 0, 0, 0], ["Tl", "2d", 0, 0.5, 0.5], ["Tl", "4h", 0, 0.1719, 0.5], ["Br", "4i", 0.208, 0, 0.7327], ["Br", "8j", 0.2247, 0.1453, 0.2439]], "relaxed_in": "r²SCAN+rVV10", "starting_structure": "a calculated one from the Alexandria database"}, "values": {"sites": {"Cs": {"Vzz_1e21_V_per_m2": 2.06, "asymmetry": 0.8, "isotope": "133Cs", "quadrupole_coupling_size_MHz": 0.171, "highest_NQR_line_MHz": 0.034}, "Na": {"Vzz_1e21_V_per_m2": 0.42, "asymmetry": 0.59, "isotope": "23Na", "quadrupole_coupling_size_MHz": 1.05, "highest_NQR_line_MHz": 0.553}, "Tl1": {"Vzz_1e21_V_per_m2": 11.2, "asymmetry": 0.74}, "Tl2": {"Vzz_1e21_V_per_m2": 5.97, "asymmetry": 0.56}, "Br1": {"Vzz_1e21_V_per_m2": -2.37, "asymmetry": 0.91, "Vzz_axis": "at 83° to its shortest bond (to Na)", "isotope": "79Br", "quadrupole_coupling_size_MHz": 17.7, "highest_NQR_line_MHz": 10.0}, "Br2": {"Vzz_1e21_V_per_m2": -2.62, "asymmetry": 0.49, "Vzz_axis": "at 65° to its shortest bond (to Na)", "isotope": "79Br", "quadrupole_coupling_size_MHz": 19.6, "highest_NQR_line_MHz": 10.2}}}, "ground_state": {"method": "r²SCAN+rVV10", "program": "dft", "energy_above_hull_meV_per_atom": 58, "magnetic_order": "none"}, "notes_on_the_results": {"notes": ["By Löwdin's projections, Br1's p orbital along the axis of Vzz holds 1.80 electrons, and the two across it 1.81 each on average; Br2's p orbital along the axis of Vzz holds 1.82 electrons, and the two across it 1.81 each on average. These counts move charge from anions to cations, so they compare only between sites with like neighbours, and to about 0.03 electron. In our tests an imbalance of under 0.2 electron followed the gradient poorly.", "Where the asymmetry is near 1, Vzz's sign and axis say little."]}, "run_times": {"this_property": ["r²SCAN+rVV10 single point with electric field gradients (12 atoms, 96 k-points): 14 s on 16 vCPUs (Intel Xeon).", "r²SCAN+rVV10 single point (12 atoms, 96 k-points): 22 s on 16 vCPUs (Intel Xeon).", "Together these used 9.6 vCPU-minutes."]}}